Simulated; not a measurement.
{"formula": "Ag2AsPS4", "space_group": "P1", "property": "large polarons", "method": {"name": "r²SCAN+rVV10, by Fröhlich's model and Feynman's solution of it, from the band masses, the Born charges and the vibrations at Γ, with the response to a field in r²SCAN", "program": "our DFT code", "known_error": "In our tests on six simple semiconductors and halides, the electrons' coupling lay within 20% of the value that follows from measurements in five (listed by Devreese, arXiv:cond-mat/0004497) and was half of it in CuCl (whose measured phonon we took from memory), and holes, edges of d or f bands and compounds of Pb, Bi or Po weren't tested."}, "notes": ["Spin–orbit coupling is left out. Where an edge is made of the levels of As, other than s levels, it can change that carrier's mass severalfold, and the other values change with the mass.", "Masses are in electron masses, at the polar phonons' energy from each band edge, and α is the Fröhlich coupling. The model leaves out short-range forces, which can trap a carrier whatever its α.", "Here k is in the reciprocal vectors of the cell that is given.", "The remaining notes are on the crystal's structure and ground state.", "r²SCAN+rVV10 puts Cu's and Ag's filled d levels too high, so such a compound's gap is typically 0.6 to 1.1 eV too narrow, and can close."], "caution": "Some of these results are doubtful; see the notes after them.", "structure": {"cell": {"a": 5.566, "b": 5.547, "c": 5.979, "alpha": 91.21, "beta": 91.52, "gamma": 98.86}, "sites": [["Ag", "1a", 0, 0, 0], ["Ag", "1a", -0.0193, 1.0063, 0.497], ["As", "1a", 0.3631, 0.6145, 0.8093], ["P", "1a", 0.5843, 0.3532, 0.311], ["S", "1a", 0.2529, 0.4004, 0.1273], ["S", "1a", 0.3931, 0.2526, 0.6141], ["S", "1a", 0.6231, 0.9923, 0.2357], ["S", "1a", 0.975, 0.6401, 0.7444]], "relaxed_in": "r²SCAN+rVV10", "starting_structure": "a calculated one from the Alexandria database"}, "values": {"electron_frohlich_coupling": null, "electron_polaron_binding_meV": null, "electron_polaron_mass_m_e": null, "hole_frohlich_coupling": null, "hole_polaron_binding_meV": null, "hole_polaron_mass_m_e": null, "mean_longitudinal_polar_phonon_meV": 27}, "ground_state": {"method": "r²SCAN+rVV10", "program": "our DFT code", "energy_above_hull_meV_per_atom": 108, "magnetic_order": "none"}, "repeats": [{"of": "large polarons", "report": ["Where the record gives no value, any figure that this repeat has for it isn't a value either.", "Large polarons: repeated with the electronic permittivity and Born charges from finite fields in VASP with r²SCAN+rVV10, and the bands from VASP, at its own edges.", "ε∞ is 6.89 and ε₀ is 8.91, and 1/ε∞ − 1/ε₀, as a mean over directions, is 0.0321. The longitudinal polar modes that screen most lie between 11 and 54 meV. One mean stands for them only roughly.", "Electrons, at a point near k = (0, 0.06, −0.25): the conductivity mass is 0.85, and α uses ⟨√m⟩² = 0.94. With a mean phonon of 27 meV, α is 0.74 and the length √(ħ/2mω) is 12.2 Å. The polaron is bound by 20.2 meV, and its mass is 0.99. With the band's anisotropy, the coupling is taken to add to the mass as α = 0.84 would in a round band. By direction and band, the masses run from about 0.47 to 1.7 or more, so one mass stands for them only roughly. None of these numbers for the electrons counts as a value, since in r²SCAN+rVV10 they would be shared with another valley at a point near k = (−0.52, 0.21, 0.32), within 0.05 eV of this one, which the model leaves out.", "Holes, at the zone-boundary point k = (0, 0.5, −0.5): the conductivity mass is 0.74, and α uses ⟨√m⟩² = 1.7. With a mean phonon of 25 meV, α is 1.01 and the length √(ħ/2mω) is 9.4 Å. The polaron is bound by 25.6 meV, and its mass is 0.96. With the band's anisotropy, the coupling is taken to add to the mass as α = 1.37 would in a round band. By direction and band, the masses run from about 0.37 to 40 or more, so one mass stands for them only roughly. None of these numbers for the holes counts as a value, since in some directions their band turns back short of the energy at which its mass is fitted, which can make the conductivity mass several times too light, and since in r²SCAN+rVV10 they would be shared with another valley at a point near k = (0.14, −0.27, 0.39), within 0.05 eV of this one, which the model leaves out."]}], "notes_on_the_results": {"notes": ["ε∞ is 6.85 and ε₀ is 8.85, and 1/ε∞ − 1/ε₀, as a mean over directions, is 0.0324. The longitudinal polar modes that screen most lie between 11 and 54 meV. One mean stands for them only roughly.", "Electrons, at a point near k = (0, 0.06, −0.25): the conductivity mass is 0.85, and α uses ⟨√m⟩² = 0.94. Summed over the polar modes, α is 0.74, and with a mean phonon of 27 meV the length √(ħ/2mω) is 12.2 Å. The polaron is bound by 20.3 meV, and its mass is 0.99. With the band's anisotropy, the coupling is taken to add to the polaron's mass as α = 0.84 would in a round band. By direction and band, the masses run from about 0.47 to 1.7 or more, so one mass stands for them only roughly. None of these numbers for the electrons counts as a value, since in r²SCAN+rVV10 another valley at a point near k = (−0.52, 0.21, 0.32), or a flat stretch of the band, lies within 0.05 eV of their edge, and the model leaves that out.", "Holes, at the zone-boundary point k = (0, 0.5, −0.5): the conductivity mass is 0.75, and α uses ⟨√m⟩² = 1.7. Summed over the polar modes, α is 1.01, and with a mean phonon of 25 meV the length √(ħ/2mω) is 9.4 Å. The polaron is bound by 25.7 meV, and its mass is 0.96. With the band's anisotropy, the coupling is taken to add to the polaron's mass as α = 1.38 would in a round band. By direction and band, the masses run from about 0.37 to 39 or more, so one mass stands for them only roughly. None of these numbers for the holes counts as a value, since in some directions their band turns back short of the energy at which its mass is fitted, which can make the conductivity mass several times too light, and since in r²SCAN+rVV10 another valley at a point near k = (0.13, −0.27, 0.39), or a flat stretch of the band, lies within 0.05 eV of their edge, and the model leaves that out.", "The remaining notes are on the crystal's structure and ground state.", "The crystal's relaxation moved far from the starting structure."]}, "run_times": {"this_property": ["Our DFT code, r²SCAN+rVV10 finite-difference Γ-point phonons with their ground state (8 atoms, 90 k-points): 3.1 min on 16 vCPUs (Intel Xeon).", "Our DFT code, r²SCAN DFPT permittivity and Born charges with their ground state (8 atoms, 90 k-points, further k-points of its own for the field's response): 21 s on 16 vCPUs (AMD EPYC).", "Our DFT code, r²SCAN+rVV10 single point with band energies, 2 runs (8 atoms, 48 k-points): 21 s (bands at 189 k-points) and 47 s (bands at 393 k-points) on 16 vCPUs (Intel Xeon).", "Our DFT code, r²SCAN+rVV10 single point with band energies, 7 runs (8 atoms, 48 k-points): from 15 s (bands at 1 k-point) to 24 s (bands at 37 k-points) on 4 vCPUs (Intel Xeon), summing to 2.2 min.", "Together these used 82 vCPU-minutes."]}}